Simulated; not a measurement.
{"formula": "YPO4", "space_group": "I4_1/amd", "property": "vacancy", "of": {"defect": "Y vacancy", "charge": 0}, "method": {"name": "r²SCAN supercell, relaxed in a fixed cell", "program": "dft", "known_error": "In 25 pure metals the vacancy's energy was 0.3 eV from the measured one on average and up to 1.1 eV off, and five vacancies other than O's in compounds with a gap were 0.2 to 1.1 eV too low; no alloy or metallic compound was checked, and of magnetic compounds only two oxides, whose O vacancies were 0.3 and 0.9 eV too high."}, "notes": ["It is in a supercell of 96 atoms that repeats every 11.5 Å.", "In the compound the chemical potential of Y is at most its element's, and wherever it is lower, the vacancy costs less by as much.", "Only the neutral defect was calculated, though in a crystal with a gap a charged one may cost less.", "The remaining notes are on the crystal's structure and ground state.", "The gap in r²SCAN is typically 20 to 30% too narrow, by our tests."], "caution": "Some of these results are doubtful; see the notes after them.", "structure": {"origin_choice": 2, "cell": {"a": 6.904, "c": 6.026}, "sites": [["Y", "4a", 0, 0.75, 0.125], ["P", "4b", 0, 0.25, 0.375], ["O", "16h", 0, 0.0754, 0.2157]], "relaxed_in": "r²SCAN", "starting_structure": "a measured one from the Crystallography Open Database"}, "values": {"formation_energy_with_its_atom_put_in_its_element_eV": 17.02, "the_same_with_no_atom_moved_eV": 17.43, "element_as": "hcp Y (space group P6_3/mmc, ferromagnetic in r²SCAN, unlike the real metal; the moments lower that metal by about 40 meV per Y atom)", "change_of_net_moment_muB": 3.0}, "ground_state": {"method": "r²SCAN", "program": "dft", "energy_above_hull_meV_per_atom": 0, "magnetic_order": "none"}, "notes_on_the_results": {"notes": ["Relaxing moves the nearest atoms: 8 O by 0.06 Å outwards.", "The crystal's gap in r²SCAN is 6.59 eV, and the vacancy leaves 3.0 empty states about 0.3 eV above the valence band.", "Many real oxides, nitrides and halides trap a hole on one or two anions beside a cation's vacancy, and a functional without exact exchange tends to spread it. So such a vacancy's empty levels may lie much deeper in the gap, and nothing here shows that it is a shallow acceptor.", "A learned potential (PET-OMat) gave DFT its first guess, and found no other low minimum by pushing the atoms around this vacancy. Six further starting structures for DFT had a new bond between two of the vacancy's anions, or one anion moved into the empty site. Those gave no clearly lower form. Also relaxed: the same site from a starting structure with an anion in the empty site, 0.36 eV higher (its largest move is O's 0.86 Å and its shortest new contact is O–O at 1.49 Å); the same site from a starting structure with bonded anions, 1.67 eV higher (its largest move is O's 0.44 Å and its shortest new contact is O–O at 1.61 Å).", "The remaining notes are on the crystal's structure and ground state.", "Learned potentials relaxed some other structures of this formula and put them higher, and DFT didn't calculate them, so one may still be lower."]}, "run_times": {"this_property": ["The learned potential PET-OMat, relaxations of a supercell with a vacancy (95 atoms, 1 defect position): 3.1 min on 16 vCPUs (AMD EPYC).", "r²SCAN relaxation in a fixed cell, 15 runs (4 k-points): from 20 s (95 atoms, 5 steps) to 71 s (95 atoms, spin-polarised, 8 steps) on 16 vCPUs (AMD EPYC), summing to 11 min.", "r²SCAN single point, 24 runs (95 atoms, spin-polarised): from 16 s (4 k-points) to 52 s (3×3×3 k-mesh) on 16 vCPUs, summing to 12 min.", "r²SCAN single point, 2 runs (12 atoms): 5 s (32 k-points) and 8 s (6×6×6 k-mesh) on 4 vCPUs (AMD EPYC).", "Together these used 6.9 vCPU-hours.", "Its runs, timed or not, include those on the perfect crystal, but not any shared ones behind its element's energy."]}}